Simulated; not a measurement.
{"formula": "La3Ru2", "space_group": "R-3c", "property": "Bader charges", "method": {"name": "r²SCAN, with Bader's analysis of the density", "program": "our DFT code", "known_error": "In our tests on over 100 crystals, our DFT code's and VASP's mean charges of an element differed by 0.01 e in the median, and by about 0.3 e at most, in perchlorates, where our DFT code's match a calculation with all the electrons."}, "notes": ["A Bader charge is not an oxidation state: in a salt it's usually smaller, and in an alloy it also counts how the atoms share the space.", "Our own script averages the atoms' charges, and gives any maximum of the density on a bond between two like atoms of a non-metal or metalloid to those atoms.", "Electrons between the atoms, as in an electride, count as an atom's unless the density has a maximum there."], "caution": "The crystal's structure or ground state is in some doubt; see the notes after the results.", "structure": {"cell": {"a": 7.264, "c": 18.751}, "sites": [["La", "18e", 0.3266, 0, 0.25], ["Ru", "12c", 0, 0, 0.1681]], "relaxed_in": "r²SCAN", "starting_structure": "a calculated one from the Alexandria database"}, "values": {"mean_charges_e": {"La": 1.07, "Ru": -1.6}, "mean_basin_volumes_Å3": {"La": 27.2, "Ru": 30.6}}, "ground_state": {"method": "r²SCAN", "program": "our DFT code", "energy_above_hull_meV_per_atom": 87, "magnetic_order": "none"}, "notes_on_the_results": {"notes": ["The remaining notes are on the crystal's structure and ground state.", "Another structure of this formula, one built by analogy in space group P6_3/m, lies 21 meV per atom below the crystal."]}, "run_times": {"this_property": ["Our DFT code, r²SCAN single point with Bader charges (10 atoms, 7×7×7 k-mesh): 39 s on 4 vCPUs (Intel Xeon)."]}}